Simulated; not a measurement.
{"property": "migration barrier of a dopant or an impurity", "host": "SiC", "host_structure": "4H", "guest": "Zn", "defect": "interstitial Zn", "charge": 0, "unpaired_electrons": 0, "choice_of_charge": "A rough first look in r²SCAN tried the charges +2 and 0. This one was taken as the lowest of those over part of the gap. It needn't be the stable one at a given Fermi level.", "definition": "The highest point of the lowest path that was found on which the guest can travel without end in at least one direction, counted from the defect's lowest form (a form is a relaxed local minimum), at a fixed charge and spin. As for diffusion in equilibrium, the path needn't pass through that form, though a guest that starts there has to get out of it first. The guest may take a host atom's site while that atom stays beside it (within 3.3 Å for the lowest form, unless the path has a lower one, and about 4.7 Å on the way, or 0.3 Å more in the larger cell). It leaves out the energy to form the defect, and any trapping at others.", "method": "Plane-wave PAW DFT in our DFT code, on the host's r²SCAN lattice, with the supercell fixed and all atoms free. Forms were relaxed from many starts and joined by climbing-image elastic bands, in r²SCAN at 420 eV, in 96 sites with one mean-value k-point. The search then went on from its low forms and hops in 400 sites with one mean-value k-point. In all it took 118 relaxations and 102 bands in r²SCAN. r²SCAN's barrier is from single points on the deciding structures, at 520 eV with 2×2×2 k-points. HSE06's adds to each of those the change from r²SCAN to HSE06 in the 96-site cell, where both relaxed the forms and the bands. HSE06 had no search of its own. The barrier has no spin polarisation. Single points at 420 eV, with the searches' k-points, then tested the lowest form and the highest saddle against r²SCAN's triplet and, if that lay under 2.5 eV above, against a start with opposite spins. Warnings about magnetism can come from those. There is no zero-point, thermal, spin–orbit or added dispersion term.", "known_errors": "Against measured barriers of interstitials, r²SCAN missed 13 in covalent semiconductors, mostly silicon, by 0.11 eV on average (at worst 0.75 too low); 5 of H, Li and He in TiO₂, SnO₂ and In₂O₃ by 0.42 eV on average (at worst 1.15 too low); and 10 loosely measured ones, most in nitrides, by 0.43 eV on average (at worst 1.15 too low). HSE06 did about as well. None was of a halogen or in HfO₂, ZrO₂ or Al₂O₃, and a measured barrier can include trapping or be along a harder direction. The search can miss a lower form or path. A second one, with other random starts and twice the effort, moved 3 of 97 barriers by over 0.1 eV. VASP, on the same structures, came within 0.02 eV of 18 r²SCAN barriers of closed-shell defects in hosts with a gap, on average, and 0.11 at worst.", "migration_barrier_eV": {"r2SCAN": 0.77, "HSE06": 0.85}, "r2SCAN_barrier_is_for_travel": "within the (0 0 1) plane", "directions": {"about": "These are r²SCAN's as relaxed, and those by extent count from form A. Directions and planes are in the conventional cell, and stand for their equivalents, which together may span more dimensions than one path does. All but the lowest had a lighter search, and so are upper bounds.", "r2SCAN_barriers_by_extent_of_travel_eV": {"within the (0 0 1) plane": 0.73, "in all three dimensions": 1.27}, "if_it_never_rests_on_a_host_site": {"r2SCAN_barrier_eV": 0.66, "from_a_form_whose_r2SCAN_energy_is_eV": 0.07, "which_is": "Zn between the sites. Nearest to the guest are 1 C at 1.88 Å, 1 Si at 2.19 Å and 2 C at 2.20 Å."}}, "path": {"about": "Structures and energies here are r²SCAN's as relaxed, before the final single points, and energies count from form A. A letter stands for all of a form's copies by symmetry, and a hop may be taken either way. Up to five of the lowest forms are listed, with those on the path. Other atoms than those named may lie well off their sites.", "forms": {"A": {"r2SCAN_energy_eV": 0.0, "is": "Zn 0.3 Å from a site of Si, with a displaced Si atom 2.3 Å from it. Nearest to the guest are 2 C at 1.92 Å, 2 C at 2.27 Å and 1 Si at 2.30 Å."}, "B": {"r2SCAN_energy_eV": 0.07, "is": "Zn between the sites. Nearest to the guest are 1 C at 1.88 Å, 1 Si at 2.19 Å and 2 C at 2.20 Å."}, "C": {"r2SCAN_energy_eV": 0.09, "is": "Zn between the sites. Nearest to the guest are 1 C at 1.86 Å, 3 C at 2.07 to 2.12 Å and 2 Si at 2.10 to 2.26 Å."}, "D": {"r2SCAN_energy_eV": 0.25, "is": "Zn between the sites. Nearest to the guest are 2 C at 1.83 to 1.89 Å and 1 Si at 2.23 Å."}, "E": {"r2SCAN_energy_eV": 0.3, "is": "Zn 0.9 Å from a site of Si, with a displaced Si atom 2.1 Å from it. Nearest to the guest are 1 C at 1.81 Å, 2 C at 2.08 to 2.09 Å and 1 Si at 2.09 Å."}, "F": {"r2SCAN_energy_eV": 0.45, "is": "Zn between the sites. Nearest to the guest are 3 C at 1.97 Å and 6 Si at 2.26 to 2.34 Å."}}, "hops": [{"hop": 1, "between": ["B", "F"], "largest_moves": "Si by 0.8 Å and Zn by 0.7 Å", "r2SCAN_energies_along_it_eV": [0.07, 0.15, 0.44, 0.73, 0.46], "is_the_highest": true}, {"hop": 2, "between": ["B", "B"], "largest_moves": "Zn by 2.1 Å", "r2SCAN_energies_along_it_eV": [0.07, 0.35, 0.62, 0.5, 0.2, 0.08]}], "a_sequence_of_hops_that_repeats": [1, 1, 2], "at_the_highest_saddle": "Nearest to the guest are 3 C at 1.92 to 2.06 Å and 5 Si at 2.20 to 2.36 Å.", "r2SCAN_top_of_the_lowest_path_found_that_passes_through_A_as_relaxed_eV": 1.17}, "r2SCAN_as_relaxed_by_sites_in_the_supercell_eV": {"96": 0.75, "400": 0.73, "96, for the larger cell's form and saddle": 0.75}, "structures": {"about": "The cells are the host's r²SCAN ones. The atoms are those within 4.5 Å of the guest, in Å from it, as r²SCAN relaxed them. The saddle needn't lie beside the lowest form.", "space_group": "P6_3mc (186)", "conventional_cell_ang": [[3.078, 0.0, 0.0], [-1.539, 2.665, 0.0], [0.0, 0.0, 10.077]], "supercell_ang": [[15.388, 0.0, 0.0], [-7.694, 13.326, 0.0], [0.0, 0.0, 20.153]], "lowest_form": ["Zn 0.00 0.00 0.00", "C 0.24 0.14 1.90", "C -1.46 -0.84 -0.92", "C 1.93 -0.80 -0.88", "C 0.27 2.08 -0.88", "Si 1.66 0.96 -1.28", "Si -1.33 -2.53 -0.23", "Si -2.86 0.12 -0.23", "Si 0.23 -1.64 2.36", "Si -1.30 1.02 2.36", "Si 1.78 -2.54 -0.19", "Si -1.31 2.81 -0.19", "Si 1.77 1.02 2.35", "Si -1.33 -0.77 -2.75", "C -1.30 -2.52 1.68", "C -2.83 0.14 1.68", "C 0.19 0.11 -3.41", "Si 1.81 -0.76 -2.84", "Si 0.25 1.95 -2.84", "Si 3.48 0.03 -0.11", "Si 1.76 3.00 -0.12", "C 0.24 -3.40 -0.84", "C -2.83 1.91 -0.84", "C 1.78 -2.52 1.69", "C -1.30 2.80 1.69", "C 3.34 0.13 1.72", "C 1.78 2.83 1.72", "C 3.28 1.89 -0.82", "Si -2.83 -1.63 2.31", "Si 3.32 -1.66 2.34", "Si 0.24 -3.41 -2.74", "Si 0.22 3.70 2.34", "Si -2.84 1.91 -2.74", "C -1.30 -2.54 -3.39", "C -2.86 0.15 -3.39"], "highest_saddle": ["Zn 0.00 0.00 0.00", "C 1.40 0.81 1.03", "C -1.73 0.80 0.79", "C -0.18 -1.89 0.79", "Si 1.37 0.79 -1.53", "Si -1.79 0.80 -1.21", "Si -0.20 -1.95 -1.21", "Si 1.46 -1.03 1.54", "Si -0.16 1.78 1.54", "Si -1.79 -1.03 1.45", "C -0.25 1.72 -1.85", "C 1.37 -1.08 -1.85", "C -1.78 -1.03 -1.80", "C 2.91 -1.89 0.78", "C -0.18 3.47 0.78", "Si -0.20 3.45 -1.14", "Si 2.88 -1.90 -1.14", "Si 2.93 1.69 1.44", "C -0.20 1.69 3.38", "C 1.36 -1.02 3.38", "C 2.94 1.69 -1.77", "C -3.28 -1.90 0.76", "C -1.73 -1.00 3.31", "Si -3.28 1.68 1.41", "Si -0.18 -3.68 1.41", "Si -0.19 -0.11 3.95", "Si -3.29 -1.90 -1.15", "Si -0.20 1.68 -3.70", "Si 1.35 -1.02 -3.70", "C -3.32 1.67 -1.79", "C -0.21 -3.71 -1.79", "Si -1.76 -1.02 -3.68", "C -0.21 -0.12 -4.29"]}, "warnings_in_any_run_including_those_set_aside": {"cutoff_below_recommended": "The cutoff of 420 eV is below the recommended 500 eV.", "neb_end_point": "The first end point is roughly 0.002 eV above its minimum, with a residual force of 0.0466 eV/Å, so the barrier from this end point is underestimated.", "lost_moment": "An atom or the cell lost its initial magnetic moment.", "gap_may_close": "The band gap may be spurious or overestimated because this calculation uses exact exchange with too few k-points."}, "run_times": ["a first look at one charge, with several r²SCAN relaxations side by side, in our DFT code (97 atoms): 117 s on 16 vCPUs (AMD EPYC).", "a stretch of the search, which is many r²SCAN relaxations and elastic bands, in our DFT code, 3 runs (97 to 401 atoms): 1,212 to 6,823 s each on 16 vCPUs (AMD EPYC).", "r²SCAN single point, in our DFT code, 2 runs (97 atoms): 14 to 17 s each on 16 vCPUs (AMD EPYC).", "r²SCAN single point, at the higher cutoff and on the finer mesh, in our DFT code, 5 runs (401 atoms): 269 to 349 s each on 16 vCPUs (AMD EPYC).", "relaxations in r²SCAN and then in HSE06, in our DFT code, 3 runs (97 atoms): 53 to 61 s each on 16 vCPUs (AMD EPYC).", "elastic bands in r²SCAN and then in HSE06, with their ends' relaxations, in our DFT code, 2 runs (97 atoms): 190 to 268 s each on 16 vCPUs (AMD EPYC).", "HSE06 single point, in our DFT code (97 atoms): 37 s on 16 vCPUs (AMD EPYC).", "r²SCAN single points that test a closed shell against spin-polarised states, in our DFT code (401 atoms): 714 s on 16 vCPUs (AMD EPYC).", "r²SCAN and HSE06 single points that test a closed shell against spin-polarised states, in our DFT code, 2 runs (97 atoms): 229 to 258 s each on 16 vCPUs (AMD EPYC)."]}